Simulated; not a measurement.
{"formula": "FeInCrF6", "space_group": "C2", "property": "dielectric response", "method": {"name": "r²SCAN+U (U = 2.5 eV on Fe and 1 eV on Cr) finite displacements for the vibrations and the Born charges, by forces and Berry phases, and HSE06 perturbation theory for the electronic permittivity, at 0 K, in its magnetic order", "program": "dft", "known_error": "In our tests of this method on magnetic insulators in which HSE06 gave a value, most of them with a U, the electronic permittivity was typically 5% from the measured one (12 crystals, whose mean errors reached 10%), and the static one typically 7% (15, many measured at room temperature, whose mean errors reached 21%)."}, "notes": ["Perturbation theory here doesn't take r²SCAN with spin, so the electronic permittivity is HSE06's, on the same structure.", "The indices and the reflectance, at normal incidence, hold well below the gap and above the vibrations, and the polarisability is by Clausius and Mossotti's relation. A single permittivity is a mean over directions, and the single index and the reflectance follow from the mean electronic permittivity. The principal indices are listed lowest first, and the birefringence is their spread.", "Tensors have x along a and y in the plane of a and b, and a Born tensor is that of the atom at its site's listed position, with a row for each direction of the field. An element's sites are numbered in the structure's order.", "The listed frequencies are harmonic, at Γ and transverse, with each degenerate set given once, and a negative one is imaginary. Stability away from Γ wasn't calculated.", "The remaining notes are on the crystal's structure and ground state.", "The crystal's structure is within 0.1 Å of space group P312.", "In our tests on five chlorides and bromides, the gap in r²SCAN with a U was up to 1.5 eV too narrow. We have tested no fluoride, whose gap may be several eV too narrow.", "r²SCAN+U can choose the wrong magnetic order, or give one to a crystal that really has none.", "With a U, an order of the d orbitals can distort a crystal far more than it really does."], "caution": "Some of these results are doubtful; see the notes after them.", "values": {"static_permittivity": null, "electronic_permittivity": 2.57, "ionic_permittivity": null, "refractive_index": 1.6, "principal_refractive_indices": [1.598, 1.604, 1.609], "birefringence": 0.012, "reflectance_below_the_gap": 0.054, "electronic_polarisability_Å3_per_formula_unit": 12.1, "static_permittivity_tensor": null, "electronic_permittivity_tensor": [[2.57, 0, 0], [0, 2.59, 0], [0, 0, 2.55]], "born_charges_e": [{"site": "Fe", "mean": 2.27, "tensor": [[2.47, 0, -0.07], [0, 2.61, 0], [-0.04, 0, 1.74]]}, {"site": "In", "mean": 1.79, "tensor": [[1.44, 0, 0], [0, 1.51, 0], [0, 0, 2.43]]}, {"site": "Cr", "mean": 3.13, "tensor": [[3.32, 0, 0], [0, 3.34, 0], [-0.02, 0, 2.74]]}, {"site": "F1", "mean": -1.2, "tensor": [[-1.03, 0.21, 0.56], [0.16, -1.42, -0.22], [0.55, -0.21, -1.16]]}, {"site": "F2", "mean": -1.2, "tensor": [[-1.11, -0.21, -0.11], [-0.23, -1.32, 0.62], [-0.08, 0.62, -1.16]]}, {"site": "F3", "mean": -1.2, "tensor": [[-1.48, 0.11, -0.42], [0.04, -1.0, -0.41], [-0.44, -0.37, -1.14]]}], "infrared_active_frequencies_cm-1": [-28, 56, 56, 69, 115, 125, 135, 170, 192, 205, 207, 259, 270, 277, 328, 359, 377, 402, 402, 413, 495, 499, 502, 511], "permittivity_that_each_adds": null, "other_optical_frequencies_cm-1": [], "highest_polar_longitudinal_frequency_cm-1": 577}, "structure": {"cell": {"a": 5.353, "b": 9.336, "c": 5.893, "beta": 90.18}, "sites": [["Fe", "2a", 0, 0, 0], ["In", "2b", 0, 0.6639, 0.5], ["Cr", "2a", 0, 0.3327, 0], ["F", "4c", 0.1257, 0.1765, 0.8201], ["F", "4c", 0.1631, 0.4732, 0.8163], ["F", "4c", 0.1975, 0.8448, 0.8243]], "relaxed_in": "r²SCAN+U (U = 2.5 eV on Fe and 1 eV on Cr)", "starting_structure": "a calculated one from the Alexandria database"}, "ground_state": {"method": "r²SCAN+U", "program": "dft", "energy_above_hull_meV_per_atom": 43, "magnetic_order": "ferromagnetic", "kind_of_order_is_decided_in_this_method": false}, "notes_on_the_results": {"notes": ["The static permittivity is too unsure to count as a result. A vibration at Γ is imaginary, at 28i cm⁻¹, so in r²SCAN+U the crystal would distort, unless zero-point motion or heat holds it. The ions' response holds only at a minimum. Moving the atoms along the vibration at 28i cm⁻¹ would lower the space group to P1. From the electrons and the real vibrations alone, the static permittivity would be 8.68 along b, and from 6.02 to 17.3 in the plane of a and c, with a mean of 10.7. That leaves out a polar vibration that came out imaginary or at zero, so a real crystal's value may be far higher for a field along that vibration's dipole.", "The lowest optical vibration's kinetic energy is 71% F and 21% In, and the highest one's 93% F.", "By site, the lowest vibration's kinetic energy is 42% F1, 22% F3 and 21% In.", "For comparison, the crystal was relaxed again and calculated wholly in PBEsol, with a U of 2.8 eV on Cr and 3.5 eV on Fe. Its volume there is 1.0% smaller. Its gap on the k-mesh is then 2.25 eV. That gives a mean electronic permittivity of 2.88 and a static one of 10.9, with the lowest vibration at 47 cm⁻¹. That relaxation, and any run in PBEsol with phonons or Berry phases, count in this record's times, but not in its values.", "The remaining notes are on the crystal's structure and ground state.", "The crystal's relaxation began in space group P312 with 9 atoms in the primitive cell, and didn't keep that symmetry.", "The magnetic order is undecided, since the lowest states are too close to rank with confidence.", "The gap depends on the order: in r²SCAN+U and on the same k-points, another state, with opposed spins and no net moment, has a gap that is 0.15 eV wider."]}, "run_times": {"this_property": ["r²SCAN+U finite-difference Γ-point phonons with their ground state (9 atoms, 60 k-points, spin-polarised): 9.7 min on 16 vCPUs (AMD EPYC).", "r²SCAN+U single point with Berry-phase polarisation, 28 runs (9 atoms, 100 k-points, spin-polarised): 28 to 58 s each on 4 vCPUs (AMD EPYC), summing to 22 min.", "HSE06 single point (9 atoms, 3×3×3 k-mesh, spin-polarised): 75 s on 16 vCPUs (AMD EPYC).", "HSE06 DFPT permittivity and Born charges with their ground state (9 atoms, 3×3×3 k-mesh, further k-points of its own for the field's response, spin-polarised): 3.0 min on 16 vCPUs (AMD EPYC).", "PBEsol+U single point, 4 runs (9 atoms, spin-polarised): from 8 s (36 k-points, light settings) to 19 s (60 k-points) on 4 vCPUs (AMD EPYC), summing to 49 s.", "PBEsol+U search for the lowest filling of the orbitals, 2 runs (9 atoms, 3×3×3 k-mesh, spin-polarised, light settings): 9 to 72 s each on 4 vCPUs (AMD EPYC).", "PBEsol+U relaxation (9 atoms, 60 k-points, spin-polarised, 7 steps): 35 s on 4 vCPUs (AMD EPYC).", "PBEsol+U relaxation (9 atoms, 300 k-points, spin-polarised, 2 steps): 12 s on 16 vCPUs (AMD EPYC).", "PBEsol+U single point with band energies (9 atoms, 300 k-points, bands at 117 k-points, spin-polarised): 20 s on 16 vCPUs (AMD EPYC).", "PBEsol+U single point with band energies, 2 runs (9 atoms, 300 k-points, spin-polarised): 39 s (bands at 19 k-points) and 46 s (bands at 34 k-points) on 4 vCPUs (AMD EPYC).", "PBEsol+U DFPT Γ-point phonons, permittivity and Born charges with their ground state (9 atoms, 90 k-points, 144-point k-mesh for the field's response in a reduced basis, 288-point k-mesh for the sum of the electric susceptibility, spin-polarised): 4.7 min on 16 vCPUs (AMD EPYC).", "Together these used 6.9 vCPU-hours."]}}